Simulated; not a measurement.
{"material": "amorphous Si₇₈Zr₂₂ oxynitride with 29% N", "nominal_atomic_percent": {"N": 18.44, "O": 45.15, "Si": 28.4, "Zr": 8.01}, "how_its_cells_were_made": "The learned potential PET-MAD-S 1.6 cooled 6 melts of about 98 atoms (starting temperature 3600 to 4500 K) at 79 to 98 K/ps, with its pressure corrected to DFT's, to 45% of their starting temperature, and then to 300 K in a few ps. VASP, in r²SCAN+rVV10 without spin, then relaxed each glass's atoms and volume at 0 K. Springs kept the hot anions from pairing. So fast a quench leaves more disorder than a real glass has, and the composition may really crystallise or unmix.", "cell": "Number 4 of 6. One cell's values scatter about the glass's.", "atoms_in_the_cell": {"N": 18, "O": 45, "Si": 28, "Zr": 8}, "structure": {"method": "A learned potential's quench, last relaxed in r²SCAN+rVV10 by our DFT code.", "cubic_cell_side_angstrom": 10.693, "positions_angstrom": {"N": [[3.48, 8.51, 6.11], [10.01, 6.94, 1.46], [8.51, 7.8, 3.86], [6.15, 0.84, 8.04], [0.67, 5.23, 10.37], [2.44, 10.27, 4.02], [2.23, 8.32, 8.78], [2.9, 3.28, 1.32], [0.82, 6.66, 7.09], [0.11, 8.97, 2.69], [5.91, 6.77, 5.19], [6.29, 6.61, 2.55], [6.17, 5.1, 7.66], [4.7, 0.56, 2.24], [3.9, 6.26, 1.12], [10.13, 7.63, 9.52], [8.29, 2.48, 7.15], [1.04, 3.43, 3.42]], "O": [[10.67, 0.86, 3.54], [10.12, 10.66, 0.16], [0.75, 8.68, 5.31], [9.09, 2.92, 3.31], [1.64, 4.27, 5.93], [6.46, 9.45, 6.36], [6.33, 6.63, 10.52], [7.1, 4.52, 5.08], [3.94, 1.92, 9.71], [6.35, 2.71, 3.52], [10.6, 9.37, 7.86], [6.22, 4.04, 1.32], [2.0, 10.55, 6.75], [3.61, 4.79, 3.39], [5.83, 0.42, 0.03], [4.84, 0.37, 4.96], [4.62, 9.55, 8.36], [7.49, 0.63, 4.82], [7.24, 9.1, 8.84], [8.25, 8.93, 1.21], [10.44, 5.54, 4.6], [0.09, 1.38, 7.62], [1.66, 6.52, 2.58], [5.27, 8.66, 1.11], [6.18, 9.14, 3.83], [10.55, 4.01, 7.98], [2.93, 5.05, 8.13], [3.78, 7.39, 3.73], [6.62, 2.62, 9.61], [8.34, 6.5, 6.45], [4.67, 4.76, 9.68], [9.6, 2.83, 9.92], [1.58, 2.98, 9.68], [10.11, 3.06, 5.59], [3.46, 5.91, 5.93], [8.49, 0.76, 9.4], [3.46, 10.14, 0.04], [8.7, 5.37, 10.19], [4.53, 7.07, 8.13], [10.68, 2.17, 1.22], [3.4, 2.21, 3.85], [1.76, 0.34, 1.71], [8.15, 1.54, 1.17], [1.53, 0.02, 9.41], [1.7, 8.36, 0.64]], "Si": [[3.81, 0.62, 3.72], [9.96, 2.72, 7.21], [10.52, 2.33, 2.82], [6.26, 10.28, 4.98], [0.17, 3.82, 9.58], [6.91, 5.76, 6.26], [4.81, 10.17, 0.98], [6.8, 7.63, 3.85], [3.65, 8.38, 7.82], [2.69, 3.37, 2.98], [7.58, 1.7, 8.43], [5.45, 7.05, 1.11], [0.8, 7.68, 1.82], [9.45, 1.45, 0.17], [5.39, 1.41, 9.44], [0.86, 0.01, 7.87], [10.02, 6.28, 10.57], [4.59, 5.46, 8.19], [9.2, 8.24, 2.34], [6.17, 9.83, 7.91], [3.24, 6.31, 2.66], [0.59, 7.82, 8.3], [2.07, 5.56, 6.8], [2.19, 9.32, 10.14], [1.01, 10.4, 3.0], [4.21, 7.2, 5.29], [2.15, 9.46, 5.51], [0.46, 4.14, 4.85]], "Zr": [[5.88, 4.74, 3.33], [6.35, 2.02, 1.63], [2.29, 1.58, 0.27], [7.97, 2.55, 4.92], [6.84, 4.85, 9.91], [2.8, 4.76, 10.57], [8.86, 9.31, 10.01], [9.95, 7.23, 5.43]]}}, "density": {"method": "The volume that VASP's r²SCAN+rVV10 gave after the learned potential's quench.", "known_error": "It was 4% from the measured density (root mean square) in 45 oxide glasses and dense films.", "g_per_cm3": 3.38}, "thermal_conductivity": {"method": "Calculated by the harmonic theory of Allen and Feldman, in r²SCAN+rVV10 without spin, by our plane-wave PAW DFT code. That relaxed the cell's atoms again at its volume, to 0.003 eV/Å, and found its force constants by perturbation theory, at 500 eV and Γ. They were interpolated to 4×4×4 wavevectors, with the long-ranged forces of the Born charges. A mode's diffusivity sums its couplings to the others by the heat flux, and we gave that sum's delta function a Gaussian's standard deviation of 1.6 meV, which is four spacings of the lower half of the modes. The modes have Bose–Einstein statistics, and the structure is frozen at every temperature. Anharmonicity, the long free paths of sound waves, any electrons' heat and a film's interfaces are left out.", "known_error": "It usually reads low, and it failed its check on films. For about 55 bulk oxide glasses at room temperature, it gave a median 0.8 of the measured value, and 0.65 to 1.1 for eight in ten. About a quarter of those were measured as diffusivities, which we multiplied by our own heat capacities. For 19 oxide and nitride films the median was 0.8 too, but that range was 0.5 to 1.6, and it predicted the changes between one laboratory's films no better than assuming none. In–Zn and In–Ga–Zn oxides read 0.45 to 0.75, and no oxide of Hf or Zr could be checked. Other temperatures are nearly unchecked, and the cold values can be much lower still, as Si₃N₄'s was at 100 K.", "cautions": ["Some of these results are doubtful; see the notes after them."], "at_300_k_w_per_m_k": 0.933, "along_x_y_and_z_at_300_k_w_per_m_k": [0.957, 0.901, 0.941], "by_temperature_w_per_m_k": {"100 K": 0.415, "150 K": 0.608, "200 K": 0.749, "250 K": 0.854, "300 K": 0.933, "400 K": 1.04, "500 K": 1.11, "600 K": 1.16}, "notes_on_the_results": {"cautions": ["In this cell, halving or doubling the Gaussian changes the value at 100 K by 10%."]}}, "dielectric_response": {"method": "Perturbation theory in r²SCAN+rVV10 by our DFT code, on a shifted 2×2×2 mesh, with the ions' part from the harmonic modes at Γ. One soft mode can dominate that part in a cell.", "known_error": "These weren't themselves checked against measurements. In 356 oxide cells both constants were a median 2% above those of a method in VASP, whose static constant erred by about 25% against measured oxides. That one was 1.6 to 1.8 times too high for five of nine films with much La or Zr, and only 0.4 to 0.6 of the four highest measured constants, those of Nb₂O₅, SrTa₂O₆, LaLuO₃ and a bismuth borate.", "electronic_dielectric_constant": 3.39, "static_dielectric_constant": 9.43, "mean_born_charges_e": {"N": -2.36, "O": -2.01, "Si": 3.42, "Zr": 4.64}}, "run_times": ["r²SCAN+rVV10 relaxation, perturbation theory with a field and Allen–Feldman sums in our DFT code (99 atoms): 390 s on 16 vCPUs (AMD EPYC)."]}